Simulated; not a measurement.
{"formula": "VGe2", "space_group": "P6_222", "property": "magnetocrystalline anisotropy and orbital moments", "method": {"name": "r²SCAN with spin–orbit coupling, in the projected form, by second variation, summed by tetrahedra, without the spins' canting", "program": "dft", "known_error": "On 20 ferromagnetic metals in our tests, given their measured structures and orders, it had the measured easy direction for 16 and the anisotropy constant within a factor of two for 10, but another order can reverse its sign. r²SCAN has no unique form for spins that can tilt. On 60 random magnets with small cells, in the DFT code but with smearing, older PAW data and coarser k-meshes, the spin–orbit part in its multicollinear form, which we trust less, differed from the projected form's by a median of 21%, and had the other sign for 6."}, "notes": ["The anisotropy is for 0 K, and includes the dipolar energy."], "caution": "Some of these results are doubtful; see the notes after them.", "values": {"anisotropy_constant_MJ_per_m3": -0.017, "anisotropy_energy_meV_per_magnetic_atom": -0.0045, "easy_plane_at_right_angles_to": "c", "direction_is_clear_of_the_k_point_error": false, "spin_magnetisation_T": 0.12}, "structure": {"cell": {"a": 4.775, "c": 6.582}, "sites": [["V", "3c", 0.5, 0, 0], ["Ge", "6i", 0.1662, 0.3324, 0]], "relaxed_in": "r²SCAN", "starting_structure": "a calculated one from the Materials Project"}, "ground_state": {"method": "r²SCAN", "program": "dft", "energy_above_hull_meV_per_atom": 95, "magnetic_order": "ferromagnetic"}, "notes_on_the_results": {"notes": ["Spin–orbit coupling is added to the collinear state by second variation. In r²SCAN the spin moments within atomic spheres are V 0.46 μB.", "The spins come out lying in the plane at right angles to c. Along c they cost 0.0045 meV per magnetic atom more, so K = −0.0165 MJ/m³, to within about 0.0173 from the k-points and how they are summed. K is too near its error, so which direction is easier isn't settled.", "In meV per magnetic atom, the energy along a less that along c is made of +0.0004 from spin–orbit coupling in second variation with smearing, −0.0051 from removing the smearing and +0.0003 from the dipolar fields between the atoms (without a sample's shape). Half the change in each element's spin–orbit energy is V +0.0010, Ge +0.0004. That splits what two elements cause together equally between them, and would add up to the first part if second order were exact. Here the shares add up to +0.0014, which is far from it, so they are at best a rough guide to which element causes the anisotropy.", "Orbital moments projected on orthogonalised (Löwdin) atomic orbitals are all under 0.002 μB.", "The anisotropy field 2|K|/M would be 0.359 T, but no field, magnetic hardness or energy product is given as a value, since K's sign isn't settled.", "The dipolar part is summed over the spin density of the run without spin–orbit coupling. It leaves out each atom's field on itself, taking an atom to be all the points that lie nearest to it. With touching spheres as the atoms, it would be +0.0002 meV per magnetic atom, in place of +0.0003.", "In its projected form, r²SCAN sees the spin density only along the direction that is being tested, so a tilt of the spins away from that direction has no exchange field. Symmetry lets the spins cant when they lie along some of these directions. The projected form leaves out the energy of that canting, which can exceed the whole anisotropy, and reverse its sign.", "By the DFT code's own check, second variation's spin–orbit part may be off even in sign, through terms of higher order in the coupling or too coarse a k-mesh.", "The finest k-mesh has 10,368 points. The directions' energies are summed on it by tetrahedra, which have no smearing but converge more slowly with the k-mesh. The density, the spin and orbital moments and the elements' shares have a Gaussian smearing of 0.1 eV. The PAW data and the cutoff, of 429 eV, are the defaults of the DFT code.", "The remaining notes are on the crystal's structure and ground state.", "Learned potentials relaxed some other structures of this formula and put them higher, and DFT didn't calculate them, so one may still be lower.", "DFT often gives a metal weak moments that the real one lacks, so this one's may not be real."]}, "run_times": {"this_property": ["r²SCAN single point (9 atoms, 384 k-points, spin-polarised): 37 s on 4 vCPUs (Intel Xeon).", "NumPy and SciPy, dipolar sum over the spin density: 7 s on 4 vCPUs (Intel Xeon).", "r²SCAN single point with force-theorem magnetic anisotropy, continued from the converged state, 2 runs (9 atoms, 384 k-points, spin-polarised): 4.8 min (3,072-point k-mesh for the non-self-consistent bands) and 10 min (10,368-point k-mesh for the non-self-consistent bands) on 4 vCPUs (Intel Xeon).", "Together these used 63 vCPU-minutes."]}}